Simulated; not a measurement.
{"formula": "C10H16BrN3", "space_group": "Cc", "property": "refractive index and optical absorption", "method": {"name": "r²SCAN+rVV10 by independent particles, moved to HSE06's gap, without excitons, local fields, phonons or spin–orbit coupling", "program": "dft", "known_error": "In our tests on three crystals of molecules or rare-gas atoms the refractive index was 6 to 9% too high, partly because their relaxed cells are denser than the measured ones."}, "notes": ["Local fields, which are strong in a molecule or a molecular ion, would lower the index most along its bonds, and can halve the birefringence.", "The onsets rest on HSE06's gap, which is too narrow in such crystals, and leave out excitons, which lower a real edge and so take back much of that error, or reverse it. In our two tests, that gap lay 0.3 and 0.4 eV above the measured edge of absorption.", "Coordinates of k are in the reciprocal axes of the conventional cell.", "The remaining notes are on the crystal's structure and ground state.", "In a crystal of molecules, the gap in r²SCAN+rVV10 was typically 35 to 45% narrower than by G₀W₀ in our tests."], "structure": {"cell": {"a": 10.169, "b": 11.779, "c": 10.255, "beta": 109.04}, "sites": [["C", "4a", 0, 0.0032, 0], ["C", "4a", 0.0214, 0.1658, 0.8118], ["C", "4a", 0.1217, 0.0672, 0.0294], ["C", "4a", 0.1308, 0.1489, 0.9339], ["C", "4a", 0.2275, 0.1231, 0.2798], ["C", "4a", 0.2398, 0.0497, 0.1615], ["C", "4a", 0.3538, 0.1082, 0.4078], ["C", "4a", 0.3899, 0.4795, 0.3787], ["C", "4a", 0.4005, 0.3986, 0.284], ["C", "4a", 0.4256, 0.1818, 0.646], ["H", "4a", 0.0314, 0.2281, 0.7376], ["H", "4a", 0.0427, 0.4553, 0.1267], ["H", "4a", 0.0782, 0.3996, 0.2915], ["H", "4a", 0.1333, 0.1, 0.3032], ["H", "4a", 0.2178, 0.2124, 0.2486], ["H", "4a", 0.2258, 0.1983, 0.9549], ["H", "4a", 0.2435, 0.0396, 0.6924], ["H", "4a", 0.2653, 0.2426, 0.4922], ["H", "4a", 0.2959, 0.4699, 0.8577], ["H", "4a", 0.3382, 0.0697, 0.1447], ["H", "4a", 0.318, 0.3057, 0.7041], ["H", "4a", 0.3155, 0.387, 0.1881], ["H", "4a", 0.3597, 0.0202, 0.4435], ["H", "4a", 0.4494, 0.1261, 0.3841], ["H", "4a", 0.4549, 0.2438, 0.8381], ["H", "4a", 0.4925, 0.4392, 0.073], ["N", "4a", 0.0325, 0.3903, 0.188], ["N", "4a", 0.3434, 0.1844, 0.5154], ["N", "4a", 0.4027, 0.2545, 0.7361], ["Br", "4a", 0.0963, 0.368, 0.5387]], "relaxed_in": "r²SCAN+rVV10", "starting_structure": "a measured one from the Crystallography Open Database"}, "values": {"refractive_index_at_long_wavelengths": 1.68, "electronic_permittivity": 2.83, "refractive_index_at_589_nm": 1.71, "refractive_index_at_589_nm_by_polarisation": {"at 30° from a": 1.66, "along b": 1.67, "at 49° from c": 1.8}, "birefringence_at_long_wavelengths": 0.124, "birefringence_at_589_nm": 0.137, "abbe_number": 32, "onset_of_direct_absorption_at_1_per_μm_eV": 5.59, "onset_above_band_gap_eV": 0.02, "onset_of_direct_absorption_at_10_per_μm_eV": 5.64, "direct_absorption_at_589_nm_per_μm": 0, "efficiency_of_an_ideal_solar_cell_0.5_μm_thick_by_direct_absorption_percent": 0.0}, "ground_state": {"method": "r²SCAN+rVV10", "program": "dft", "energy_above_hull_meV_per_atom": 100, "magnetic_order": "none"}, "notes_on_the_results": {"notes": ["Every transition is moved up by 0.79 eV, which makes the least direct gap 5.59 eV, as in HSE06. The band gap in HSE06 is 5.56 eV, and without phonons nothing is absorbed between the two.", "The transition across r²SCAN+rVV10's least direct gap, at the zone-boundary point k = (0, 1, 0), is weak: its Kane energy 2|p|²/m is 0.30 eV, as a mean over polarisations. The first transition at that point whose mean Kane energy is 1 eV or more lies 0.14 eV higher. But absorption is strong just above that gap, so the transition across the least direct gap doesn't describe the edge.", "The polarisations' onsets lie close together: their spread, from where one reaches 1 per μm to where all do, is 0.08 eV.", "Up to 13 eV, the mean ε₂, smoothed by 0.1 eV, has peaks of 5.5 at 5.9 eV, 1.8 at 6.9 eV and 1.7 at 7.6 eV."]}, "run_times": {"this_property": ["HSE06 single point with band energies (60 atoms, 12 k-points, bands at 3 k-points): 33 s on 16 vCPUs (AMD EPYC).", "r²SCAN+rVV10 single point with independent-particle optics (60 atoms, 32 k-points, 16-point k-mesh for the optics, 221 bands, k·p interpolation between the k-points): 43 s on 16 vCPUs (AMD EPYC).", "r²SCAN+rVV10 single point with independent-particle optics (60 atoms, 32 k-points, 1 k-point for the optics, 97 empty bands): 43 s on 16 vCPUs (AMD EPYC).", "Together these used 32 vCPU-minutes."]}}